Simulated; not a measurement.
{"formula": "SrNbF7", "space_group": "P2_1/m", "property": "band gap under pressure", "method": {"name": "r²SCAN, from cells of slightly less and more volume with the shape and atoms relaxed, at 0 K", "program": "dft", "known_error": "In our tests of r²SCAN on nine mostly stiff crystals without moments, the gap's dE/d ln V was on average 1.0 eV from the measured one and its dE/dP 7 meV per GPa, though a soft crystal's error per GPa can be many times that."}, "notes": ["The remaining notes are on the crystal's structure and ground state.", "The gap of a halide in r²SCAN is typically 25 to 35% too narrow, by our tests."], "caution": "Some of these results are doubtful; see the notes after them.", "values": {"gap_slope_with_pressure_meV_per_GPa": 0.6, "gap_slope_with_log_volume_eV": -0.03, "least_direct_gap_slope_with_log_volume_eV": -0.46, "hydrostatic_bulk_modulus_GPa": 58.1}, "structure": {"cell": {"a": 4.872, "b": 7.216, "c": 6.716, "beta": 94.32}, "sites": [["Sr", "2e", 0.0312, 0.25, 0.3193], ["Nb", "2e", 0.4642, 0.25, 0.783], ["F", "2e", 0.1667, 0.25, 0.9546], ["F", "2e", 0.5812, 0.25, 0.5055], ["F", "2e", 0.6491, 0.25, 0.0525], ["F", "4f", 0.1908, 0.0756, 0.6418], ["F", "4f", 0.325, 0.5267, 0.2153]], "relaxed_in": "r²SCAN", "starting_structure": "a calculated one from the Open Quantum Materials Database"}, "ground_state": {"method": "r²SCAN", "program": "dft", "energy_above_hull_meV_per_atom": 0, "band_gap_eV": 5.35, "magnetic_order": "none"}, "notes_on_the_results": {"notes": ["With 2% less and more volume (steps of 0.02 in ln V), and the shape and atoms relaxed, the pressure changes by +1.22 and −1.10 GPa, which is a bulk modulus of 58.1 GPa. Each 1% of volume changes a by 0.43%, b by 0.26% and c by 0.31%, and the angles too.", "The r²SCAN gap changes by 0 meV when squeezed and by −1 meV when stretched, so dE/d ln V is −0.03 eV and dE/dP is 0.6 meV per GPa.", "The least direct gap changes by +8 meV when squeezed and by −10 meV when stretched, so its dE/d ln V is −0.46 eV and its dE/dP is 7.9 meV per GPa.", "A slope of under 1 eV in the volume is within the method's error, so even its sign is unsure."]}, "run_times": {"this_property": ["r²SCAN relaxation in a fixed cell, 7 runs (18 atoms, 168 k-points): from 17 s (5 steps) to 29 s (4 steps) on 16 vCPUs (AMD EPYC), summing to 2.5 min.", "r²SCAN single point with band energies, 3 runs (18 atoms, 40 k-points, bands at 52 k-points): 9 to 10 s each on 16 vCPUs (AMD EPYC), summing to 28 s.", "Together these used 48 vCPU-minutes."]}}